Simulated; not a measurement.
{"material": "an amorphous solid of 22.8% PbO, 5.8% Bi₂O₃, 13.0% Al₂O₃, 58.5% SiO₂ by moles", "nominal_atomic_percent": {"Al": 8.25, "Bi": 3.66, "O": 62.27, "Pb": 7.23, "Si": 18.59}, "how_its_cells_were_made": "The learned potential PET-MAD-S 1.6 cooled 6 melts of about 100 atoms (starting temperature 3800 to 4400 K) at 83 to 97 K/ps, with its pressure corrected to DFT's, to 45% of their starting temperature, and then to 300 K in a few ps. VASP, in r²SCAN+rVV10 without spin, then relaxed each glass's atoms and volume at 0 K. Springs kept the hot anions from pairing. So fast a quench leaves more disorder than a real glass has, and the composition may really crystallise or unmix.", "cell": "Number 4 of 6. One cell's values scatter about the glass's.", "atoms_in_the_cell": {"Al": 8, "Bi": 4, "O": 63, "Pb": 7, "Si": 19}, "structure": {"method": "A learned potential's quench, last relaxed in r²SCAN+rVV10 by our DFT code.", "cubic_cell_side_angstrom": 11.616, "positions_angstrom": {"Al": [[7.15, 10.16, 6.42], [8.86, 4.74, 3.68], [3.33, 5.1, 7.9], [10.36, 10.21, 4.21], [8.1, 10.78, 2.11], [5.19, 2.66, 7.65], [8.29, 10.41, 10.69], [9.42, 0.68, 6.31]], "Bi": [[6.64, 7.83, 0.48], [0.51, 0.59, 11.3], [4.3, 9.97, 5.58], [2.34, 2.42, 5.52]], "O": [[7.83, 5.28, 7.63], [5.75, 1.97, 9.14], [4.36, 1.41, 2.39], [0.58, 11.22, 9.15], [10.91, 9.33, 7.85], [5.15, 4.46, 7.98], [0.47, 10.32, 3.72], [1.9, 0.97, 3.27], [9.68, 4.27, 11.22], [6.85, 2.29, 1.84], [9.92, 10.4, 10.12], [7.57, 1.71, 4.23], [10.61, 8.74, 5.26], [7.56, 0.41, 10.35], [4.54, 8.74, 9.54], [5.22, 4.77, 1.68], [0.43, 3.16, 6.12], [3.27, 5.34, 6.18], [3.57, 2.09, 7.24], [6.39, 11.3, 2.01], [9.13, 3.28, 2.74], [8.85, 9.79, 3.38], [3.8, 7.82, 5.3], [6.04, 6.76, 8.77], [3.4, 6.5, 8.88], [2.96, 10.17, 3.92], [2.34, 3.12, 2.09], [6.33, 7.09, 2.5], [9.45, 6.24, 9.53], [11.34, 2.41, 0.82], [0.19, 5.12, 2.03], [1.89, 1.82, 10.0], [9.49, 6.15, 2.84], [8.96, 0.69, 2.17], [10.33, 4.52, 7.7], [11.61, 7.76, 2.44], [7.13, 4.95, 3.73], [1.83, 0.3, 5.68], [9.93, 4.5, 5.06], [4.95, 6.63, 11.12], [5.79, 6.26, 6.18], [6.33, 2.53, 6.38], [9.84, 7.0, 7.05], [7.1, 9.33, 9.93], [10.26, 0.07, 5.01], [8.23, 9.78, 0.69], [5.4, 1.36, 0.03], [7.79, 6.12, 11.58], [6.31, 9.46, 5.04], [10.37, 6.69, 0.39], [9.53, 2.38, 6.59], [10.73, 2.14, 10.05], [7.65, 0.24, 6.28], [8.53, 9.22, 6.73], [5.25, 0.43, 5.16], [5.94, 10.07, 7.66], [5.1, 11.15, 9.87], [4.57, 5.68, 3.93], [0.76, 4.13, 10.75], [2.24, 3.99, 8.57], [2.38, 0.68, 0.73], [3.36, 3.94, 11.01], [9.82, 0.16, 7.95]], "Pb": [[8.83, 2.2, 8.93], [5.73, 4.23, 11.25], [2.68, 5.14, 1.27], [1.14, 8.05, 4.23], [7.87, 7.86, 4.26], [2.69, 0.24, 8.48], [11.57, 3.09, 2.95]], "Si": [[1.75, 11.23, 4.16], [6.26, 5.67, 7.6], [11.0, 3.32, 11.14], [9.36, 5.79, 7.99], [5.86, 5.54, 2.94], [5.99, 0.84, 10.25], [4.32, 6.32, 5.4], [2.79, 1.57, 2.0], [8.18, 1.97, 2.74], [4.66, 7.13, 9.6], [5.75, 1.1, 1.62], [9.33, 5.87, 11.11], [10.51, 3.65, 6.3], [2.11, 3.46, 10.07], [5.73, 9.78, 9.22], [10.84, 6.44, 1.97], [6.58, 1.26, 5.43], [9.99, 8.59, 6.75], [10.72, 10.68, 8.76]]}}, "density": {"method": "The volume that VASP's r²SCAN+rVV10 gave after the learned potential's quench.", "known_error": "It was 4% from the measured density (root mean square) in 45 oxide glasses and dense films.", "g_per_cm3": 4.28}, "thermal_conductivity": {"method": "Calculated by the harmonic theory of Allen and Feldman, in r²SCAN+rVV10 without spin, by our plane-wave PAW DFT code. That relaxed the cell's atoms again at its volume, to 0.003 eV/Å, and found its force constants by perturbation theory, at 500 eV and Γ. They were interpolated to 4×4×4 wavevectors, with the long-ranged forces of the Born charges. A mode's diffusivity sums its couplings to the others by the heat flux, and we gave that sum's delta function a Gaussian's standard deviation of 1.3 meV, which is four spacings of the lower half of the modes. The modes have Bose–Einstein statistics, and the structure is frozen at every temperature. Anharmonicity, the long free paths of sound waves, any electrons' heat and a film's interfaces are left out.", "known_error": "It usually reads low, and it failed its check on films. For about 55 bulk oxide glasses at room temperature, it gave a median 0.8 of the measured value, and 0.65 to 1.1 for eight in ten. About a quarter of those were measured as diffusivities, which we multiplied by our own heat capacities. For 19 oxide and nitride films the median was 0.8 too, but that range was 0.5 to 1.6, and it predicted the changes between one laboratory's films no better than assuming none. In–Zn and In–Ga–Zn oxides read 0.45 to 0.75, and no oxide of Hf or Zr could be checked. Other temperatures are nearly unchecked, and the cold values can be much lower still, as Si₃N₄'s was at 100 K.", "at_300_k_w_per_m_k": 0.538, "along_x_y_and_z_at_300_k_w_per_m_k": [0.446, 0.528, 0.64], "by_temperature_w_per_m_k": {"100 K": 0.278, "150 K": 0.376, "200 K": 0.447, "250 K": 0.499, "300 K": 0.538, "400 K": 0.592, "500 K": 0.625, "600 K": 0.647}}, "dielectric_response": {"method": "Perturbation theory in r²SCAN+rVV10 by our DFT code, on a shifted 2×2×2 mesh, with the ions' part from the harmonic modes at Γ. One soft mode can dominate that part in a cell.", "known_error": "These weren't themselves checked against measurements. In 356 oxide cells both constants were a median 2% above those of a method in VASP, whose static constant erred by about 25% against measured oxides. That one was 1.6 to 1.8 times too high for five of nine films with much La or Zr, and only 0.4 to 0.6 of the four highest measured constants, those of Nb₂O₅, SrTa₂O₆, LaLuO₃ and a bismuth borate.", "electronic_dielectric_constant": 2.89, "static_dielectric_constant": 8.72, "mean_born_charges_e": {"Al": 2.65, "Bi": 3.6, "O": -1.87, "Pb": 2.81, "Si": 3.28}}, "run_times": ["r²SCAN+rVV10 relaxation, perturbation theory with a field and Allen–Feldman sums in our DFT code (101 atoms): 573 s on 16 vCPUs (AMD EPYC)."]}